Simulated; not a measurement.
{"material": "amorphous Be₂Ta₂O₇ on 4H-SiC", "family": "amorphous insulators on GaN and silicon carbide", "design": {"channel": "4H-SiC", "host": "Be", "guest": "Ta", "share": 0.5, "nitrogen": 0}, "what": "one cell of amorphous Be₂Ta₂O₇", "formula": "Be20Ta20O70", "method": "Quenched from the melt with the learned potential PET-MAD, which also gave the vibrations, and relaxed with its cell in r²SCAN (our DFT code). The gap with vibrations is from one snapshot, so its difference from the gap at rest is noisy. A gap is at Γ. It passes over one filled level for every 20 anions, and up to as many empty ones that are spread over fewer than ten atoms. The optical permittivity is from r²SCAN in VASP.", "check_against_measurements": {"summary": "Barriers for holes were compared with 18 photoemission values from three groups, mostly of simple oxides on GaN. A change of insulator within one group's values was 0.63 eV off, against 1.03 eV for predicting no change, but among the metal oxides alone it was hardly better than predicting no change. Barriers for electrons failed the same check (1.6 eV off, no better than no change), and oxynitrides, the interface's own dipole and the other properties are unchecked.", "properties": {"barrier for holes": {"bar": "missed, with an error in a change of 0.63 eV, where 0.5 was allowed and predicting no change gives 1.03", "least_change_taken_as_resolved": "0.65 eV"}}, "failed": {"barrier for electrons": "an error in a change of 1.63 eV, against a bar of 0.50 and 1.60 for predicting no change"}}, "known_limit": "Against 12 measured cases on GaN and SiC, ten of this method's conduction edges were within about 0.8 eV, as often high as low. MgO's was about 3 eV too low, and that of an oxide of Al and Ti 1.5 eV too high. So a change in the barrier for electrons between insulators was no better than predicting none.", "caveats": ["By our own rule, a cell is partly crystallised if its cations' strongest Bragg peak is over half a perfect crystal's. Glassy ones have 0.15 to 0.4 of it, and some lie between.", "The hybrid's gaps of these glasses can miss those of real films by about 2 eV either way. Silica's is 9.9 eV against a measured 8.9 (Afanas'ev and Stesmans, 2000), and MgO's barriers on GaN are 2.3 eV for holes and 0.1 for electrons, against a measured 1.2 and 2.8 (Supardan and colleagues, 2019)."], "quench_ps": 15.0, "partly_crystallised": false, "density_g_cm3": 5.917, "optical_permittivity_zz": 3.671, "gap_ev": {"r2scan": 3.954, "hse06": 5.052, "dielectric_dependent_pbe0": 6.035, "dielectric_dependent_pbe0_with_vibrations": 5.707}, "cations": {"Be": {"anions_around": 3.65, "median_bond_angstrom": 1.611}, "Ta": {"anions_around": 5.6, "median_bond_angstrom": 1.956}}, "largest_force_left_ev_angstrom": 0.053, "structure_from_learned_potential": {"lattice_angstrom": [[11.144, 0.0, 0.0], [0.0, 11.144, 0.0], [0.0, 0.0, 11.144]], "sites_fractional": [["O", 0.3629, 0.0453, 0.9507], ["Ta", 0.4158, 0.1855, 0.0364], ["O", 0.3645, 0.5648, 0.6529], ["O", 0.9891, 0.654, 0.4654], ["O", 0.454, 0.4948, 0.8609], ["Ta", 0.1264, 0.6206, 0.3809], ["Ta", 0.6194, 0.7127, 0.3912], ["Ta", 0.7591, 0.0051, 0.8083], ["Ta", 0.4221, 0.4749, 0.5114], ["O", 0.0603, 0.8719, 0.0073], ["Be", 0.9855, 0.7494, 0.0122], ["O", 0.8133, 0.4445, 0.5547], ["O", 0.6829, 0.9934, 0.6515], ["O", 0.0899, 0.1539, 0.9927], ["O", 0.7621, 0.8336, 0.8575], ["O", 0.0093, 0.5522, 0.6923], ["Be", 0.3666, 0.4326, 0.9501], ["O", 0.6393, 0.8232, 0.0412], ["O", 0.6167, 0.578, 0.2734], ["O", 0.9691, 0.0407, 0.1992], ["Be", 0.9947, 0.5202, 0.134], ["Be", 0.8232, 0.7046, 0.8383], ["Be", 0.0934, 0.3728, 0.2254], ["O", 0.5194, 0.3372, 0.1345], ["O", 0.7571, 0.6163, 0.9386], ["O", 0.4346, 0.1069, 0.6973], ["O", 0.6801, 0.7852, 0.2473], ["Be", 0.6926, 0.3932, 0.6137], ["O", 0.1486, 0.7159, 0.2389], ["O", 0.4005, 0.8126, 0.7271], ["Ta", 0.3388, 0.1481, 0.5543], ["Be", 0.7004, 0.0905, 0.071], ["O", 0.7492, 0.68, 0.4809], ["O", 0.9049, 0.2366, 0.3534], ["O", 0.2309, 0.9798, 0.163], ["Ta", 0.6292, 0.5131, 0.8859], ["O", 0.3465, 0.6133, 0.2529], ["Be", 0.9551, 0.2441, 0.4806], ["O", 0.0585, 0.3239, 0.5266], ["O", 0.3643, 0.3145, 0.55], ["Be", 0.6131, 0.813, 0.8977], ["O", 0.3405, 0.4975, 0.0734], ["O", 0.3137, 0.1158, 0.3796], ["O", 0.3341, 0.9528, 0.5276], ["Ta", 0.8316, 0.1218, 0.2567], ["Be", 0.3437, 0.8907, 0.1693], ["Be", 0.9116, 0.1654, 0.7289], ["Be", 0.621, 0.8998, 0.1675], ["O", 0.782, 0.1811, 0.7975], ["O", 0.0676, 0.9142, 0.5743], ["O", 0.5847, 0.5619, 0.0626], ["Ta", 0.6681, 0.1029, 0.5277], ["O", 0.5128, 0.107, 0.4637], ["Be", 0.9805, 0.011, 0.6198], ["Ta", 0.0917, 0.0111, 0.0848], ["O", 0.2376, 0.9543, 0.7502], ["O", 0.3479, 0.8358, 0.3129], ["O", 0.4632, 0.6519, 0.4454], ["O", 0.3322, 0.7868, 0.0748], ["O", 0.1674, 0.2996, 0.3145], ["O", 0.1327, 0.444, 0.87], ["O", 0.2197, 0.4919, 0.4512], ["O", 0.7936, 0.6576, 0.7111], ["Ta", 0.2138, 0.8509, 0.6126], ["Be", 0.2629, 0.2067, 0.2874], ["O", 0.5842, 0.1543, 0.0227], ["O", 0.7693, 0.055, 0.4057], ["O", 0.5532, 0.6878, 0.8457], ["O", 0.9645, 0.7068, 0.871], ["O", 0.0275, 0.2367, 0.7676], ["Ta", 0.2454, 0.6525, 0.1061], ["O", 0.688, 0.2541, 0.5762], ["Be", 0.6432, 0.2841, 0.0737], ["Ta", 0.4037, 0.9792, 0.7998], ["O", 0.7813, 0.016, 0.9804], ["O", 0.9149, 0.0023, 0.7454], ["Ta", 0.0937, 0.6096, 0.8251], ["O", 0.044, 0.3782, 0.0956], ["O", 0.2366, 0.7291, 0.472], ["O", 0.6679, 0.3637, 0.9616], ["O", 0.4452, 0.4223, 0.3476], ["Ta", 0.4333, 0.9695, 0.3663], ["O", 0.0747, 0.6222, 0.0425], ["O", 0.3201, 0.2006, 0.1659], ["Be", 0.7749, 0.871, 0.0056], ["O", 0.0625, 0.503, 0.2672], ["Ta", 0.8734, 0.5907, 0.5857], ["O", 0.8558, 0.5576, 0.1548], ["O", 0.5721, 0.4578, 0.5638], ["O", 0.7046, 0.0119, 0.1887], ["O", 0.7611, 0.221, 0.1379], ["O", 0.5655, 0.9408, 0.8462], ["Ta", 0.3895, 0.6544, 0.7894], ["Be", 0.3498, 0.7091, 0.3735], ["Ta", 0.4783, 0.4905, 0.1961], ["Be", 0.1524, 0.3672, 0.4379], ["O", 0.1817, 0.7125, 0.7151], ["Be", 0.7604, 0.3176, 0.8531], ["O", 0.5626, 0.876, 0.4276], ["O", 0.264, 0.6412, 0.9074], ["O", 0.4769, 0.9661, 0.1987], ["O", 0.1894, 0.1537, 0.6121], ["O", 0.6985, 0.4204, 0.7591], ["Ta", 0.732, 0.6579, 0.119], ["Be", 0.0769, 0.2352, 0.6346], ["O", 0.8579, 0.778, 0.0737], ["O", 0.9414, 0.1428, 0.5835], ["Ta", 0.0402, 0.3133, 0.9291], ["O", 0.3575, 0.2982, 0.9335], ["O", 0.8864, 0.3547, 0.9117]]}, "structure_after_r2scan": {"lattice_angstrom": [[10.967, 0.261, -0.02], [0.261, 11.057, -0.251], [-0.02, -0.251, 11.395]], "sites_fractional": [["O", 0.3553, 0.0502, 0.9494], ["Ta", 0.4104, 0.1925, 0.0356], ["O", 0.3763, 0.5658, 0.6479], ["O", 0.9927, 0.6546, 0.4721], ["O", 0.4439, 0.494, 0.8587], ["Ta", 0.1307, 0.6204, 0.3828], ["Ta", 0.6244, 0.7075, 0.3869], ["Ta", 0.77, 0.9941, 0.8111], ["Ta", 0.4297, 0.472, 0.5042], ["O", 0.0587, 0.8692, 0.0183], ["Be", 0.9862, 0.7458, 0.0176], ["O", 0.8236, 0.4287, 0.5492], ["O", 0.6962, 0.9886, 0.6549], ["O", 0.0868, 0.1491, 0.9828], ["O", 0.7568, 0.8234, 0.8612], ["O", 0.0228, 0.5485, 0.6785], ["Be", 0.3526, 0.4406, 0.9467], ["O", 0.6339, 0.8275, 0.0407], ["O", 0.6201, 0.5724, 0.2667], ["O", 0.9723, 0.0645, 0.2015], ["Be", 0.0004, 0.5226, 0.1336], ["Be", 0.8212, 0.6938, 0.8397], ["Be", 0.1016, 0.3731, 0.2195], ["O", 0.513, 0.3376, 0.1241], ["O", 0.7543, 0.609, 0.934], ["O", 0.4289, 0.116, 0.7048], ["O", 0.6765, 0.7813, 0.2435], ["Be", 0.6973, 0.3872, 0.6175], ["O", 0.1453, 0.7237, 0.2524], ["O", 0.3988, 0.8152, 0.7232], ["Ta", 0.3436, 0.1531, 0.5578], ["Be", 0.7008, 0.0873, 0.0709], ["O", 0.7544, 0.6649, 0.4764], ["O", 0.859, 0.2665, 0.356], ["O", 0.2286, 0.9878, 0.1676], ["Ta", 0.6207, 0.5093, 0.8868], ["O", 0.3416, 0.6114, 0.259], ["Be", 0.9039, 0.3287, 0.4698], ["O", 0.0363, 0.3277, 0.5137], ["O", 0.3768, 0.3174, 0.5488], ["Be", 0.6086, 0.8144, 0.8982], ["O", 0.337, 0.5055, 0.0735], ["O", 0.3257, 0.1198, 0.382], ["O", 0.3402, 0.9562, 0.5291], ["Ta", 0.8227, 0.1332, 0.2594], ["Be", 0.3431, 0.893, 0.1789], ["Be", 0.912, 0.1809, 0.7315], ["Be", 0.6194, 0.9029, 0.1688], ["O", 0.7915, 0.174, 0.8054], ["O", 0.0735, 0.9059, 0.5744], ["O", 0.5811, 0.5615, 0.0603], ["Ta", 0.687, 0.0935, 0.5325], ["O", 0.5251, 0.1011, 0.4771], ["Be", 0.9831, 0.9964, 0.6368], ["Ta", 0.0897, 0.0165, 0.0846], ["O", 0.2326, 0.9658, 0.7462], ["O", 0.3528, 0.8374, 0.3175], ["O", 0.4715, 0.6516, 0.4423], ["O", 0.3297, 0.7864, 0.0858], ["O", 0.1597, 0.2925, 0.3123], ["O", 0.1332, 0.4497, 0.8703], ["O", 0.2178, 0.4833, 0.4496], ["O", 0.8015, 0.6517, 0.7074], ["Ta", 0.2258, 0.851, 0.6127], ["Be", 0.264, 0.2, 0.2878], ["O", 0.5802, 0.1475, 0.0173], ["O", 0.7814, 0.0497, 0.4016], ["O", 0.5457, 0.6871, 0.8492], ["O", 0.9658, 0.6973, 0.8742], ["O", 0.0276, 0.2528, 0.7595], ["Ta", 0.2379, 0.659, 0.1149], ["O", 0.7004, 0.2465, 0.5859], ["Be", 0.6386, 0.2793, 0.0635], ["Ta", 0.4, 0.9872, 0.7987], ["O", 0.7857, 0.0096, 0.9818], ["O", 0.9233, 0.9622, 0.7557], ["Ta", 0.0994, 0.608, 0.814], ["O", 0.0584, 0.3808, 0.0905], ["O", 0.2456, 0.7257, 0.4731], ["O", 0.6604, 0.3561, 0.9545], ["O", 0.4536, 0.4209, 0.341], ["Ta", 0.441, 0.9698, 0.3726], ["O", 0.071, 0.6265, 0.0584], ["O", 0.3219, 0.2008, 0.1683], ["Be", 0.7708, 0.8673, 0.0046], ["O", 0.0662, 0.5056, 0.2658], ["Ta", 0.8797, 0.5842, 0.5812], ["O", 0.8565, 0.5543, 0.1503], ["O", 0.5828, 0.4522, 0.5557], ["O", 0.7041, 0.0156, 0.1885], ["O", 0.7537, 0.2209, 0.1328], ["O", 0.5621, 0.9402, 0.8433], ["Ta", 0.3823, 0.658, 0.7862], ["Be", 0.3536, 0.7115, 0.3746], ["Ta", 0.478, 0.4927, 0.1952], ["Be", 0.1407, 0.3623, 0.4344], ["O", 0.1932, 0.7126, 0.7137], ["Be", 0.7631, 0.3125, 0.8582], ["O", 0.5751, 0.8736, 0.4326], ["O", 0.2582, 0.6479, 0.9064], ["O", 0.4785, 0.963, 0.2077], ["O", 0.1873, 0.17, 0.5965], ["O", 0.7024, 0.4188, 0.7594], ["Ta", 0.7306, 0.6572, 0.1132], ["Be", 0.0535, 0.2269, 0.6119], ["O", 0.8549, 0.7739, 0.0717], ["O", 0.9415, 0.126, 0.6068], ["Ta", 0.0459, 0.3125, 0.9248], ["O", 0.3399, 0.3042, 0.9388], ["O", 0.887, 0.3542, 0.9211]]}, "run_times": ["r²SCAN and HSE06 on the channel's crystal in our DFT code (8 atoms): 8 s on 16 vCPUs (Intel Xeon).", "melt, quench and vibrations of the glass with PET-MAD, 6 runs (110 atoms): 1,181 to 3,179 s each on 4 vCPUs (AMD EPYC, Intel Xeon).", "r²SCAN relaxation of the glass in our DFT code, 6 runs (110 atoms): 138 to 606 s each on 16 vCPUs (AMD EPYC, Intel Xeon).", "levels of the glass in our DFT code, once with HSE06 and twice with dielectric-dependent PBE0, 6 runs (110 atoms): 315 to 373 s each on 16 vCPUs (AMD EPYC, Intel Xeon).", "melt and quench of the insulator on the channel with PET-MAD, 10 runs (290 atoms): 1,152 to 1,842 s each on 16 vCPUs (AMD EPYC, Intel Xeon).", "r²SCAN relaxation of the stack in our DFT code, 10 runs (386 atoms): 238 to 728 s each on 16 vCPUs (Intel Xeon)."]}